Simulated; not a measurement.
{"formula": "Ag11In9", "space_group": "P2/m", "property": "relaxed structure and formation energy", "method": {"name": "r²SCAN", "program": "dft", "known_error": "On alloys and other crystals with few anions or none in our tests, it missed measured formation enthalpies by 0.05 eV per atom and volumes by 1.5% on average. Its competing phases and elements may have used any of our builds. Put on one zero, their energies agreed within 0.13 meV per atom in nine of ten, but about one magnetic run in fifty ended in another state."}, "notes": ["A learned potential took the relaxation's first steps, and DFT finished it. No distortion of lower symmetry was looked for, except any that an order of spins or orbitals brings, so the crystal may be unstable against one.", "The hull is built from a list of measured and predicted phases of these elements, in the same method. Most of those were relaxed by a learned potential and then loosely by DFT, which in a few left the potential's cell as it was.", "In our tests the cohesive energies of 22 transition metals missed by 0.4 eV per atom on average, and a compound carries its elements' errors in proportion.", "The states at the Fermi level are averaged over about 0.1 eV.", "A label such as Ag1 counts that element's sites, in the structure's order.", "The formation energy is relative to fcc Ag and tetragonal In."], "caution": "Some of these results are doubtful; see the notes after them.", "values": {"formation_energy_eV_per_atom": -0.052, "energy_above_hull_meV_per_atom": 8, "cohesive_energy_eV_per_atom": 2.71, "band_gap_eV": 0.0, "states_at_fermi_level_per_eV_per_atom": 0.26, "unenhanced_sommerfeld_coefficient_mJ_per_K2_per_mol_of_atoms": 0.61, "density_g_per_cm3": 8.89, "volume_Å3_per_atom": 20.73, "magnetic_order": "none", "dimensions_of_bonding": 3, "is_polar": false, "nearest_neighbours_Å": {"Ag–Ag": 2.76, "Ag–In": 2.79}, "neighbours": {"Ag1": "6 Ag (2 at 2.76 and 4 at 2.93 Å) and 6 In (2 at 3.18 and 4 at 3.24 Å)", "Ag2 and Ag3": "6 In at 2.85 to 3.05 Å and 4 Ag at 2.86 to 2.95 Å", "Ag4": "5 Ag at 2.76 to 2.98 Å and 6 In at 2.80 to 3.08 Å", "Ag5 and Ag7": "7 In at 2.79 to 3.17 Å and 4 Ag at 2.86 to 3.02 Å", "Ag6": "5 In at 2.80 to 3.06 Å and 6 Ag at 2.93 to 3.02 Å", "In1": "6 Ag (2 at 2.79 and 4 at 2.94 Å) and 6 In (2 at 3.31 and 4 at 3.33 Å)", "In2": "6 Ag at 2.80 to 3.08 Å and 5 In (2 at 3.26, 2 at 3.33 and 1 at 3.63 Å)", "In3": "9 Ag at 2.84 to 3.18 Å and 2 In at 3.32 and 3.63 Å", "In4": "8 Ag at 2.85 to 3.17 Å and 3 In (1 at 3.27, 1 at 3.31 and 1 at 3.60 Å)", "In5": "8 Ag at 2.80 to 3.24 Å and 3 In (2 at 3.26 and 1 at 3.60 Å)"}, "lowest_mixture_of_other_formulas": [{"formula": "Ag3In", "space_group": "Pmmn", "share_of_atoms": 0.52, "formation_energy_eV_per_atom": -0.054, "structure_is_by_analogy": true}, {"formula": "AgIn2", "space_group": "Fm-3m", "share_of_atoms": 0.48, "formation_energy_eV_per_atom": -0.066, "structure_is_by_analogy": true}], "energy_above_that_mixture_meV_per_atom": 8}, "structure": {"cell": {"a": 7.906, "b": 4.654, "c": 11.268, "beta": 90.71}, "sites": [["Ag", "1a", 0, 0, 0], ["Ag", "1c", 0, 0, 0.5], ["Ag", "1e", 0.5, 0.5, 0], ["Ag", "2m", 0.0256, 0, 0.7561], ["Ag", "2m", 0.337, 0, 0.6093], ["Ag", "2n", 0.16, 0.5, 0.89], ["Ag", "2n", 0.4796, 0.5, 0.7466], ["In", "1h", 0.5, 0.5, 0.5], ["In", "2m", 0.3051, 0, 0.3366], ["In", "2m", 0.3661, 0, 0.8852], ["In", "2n", 0.1199, 0.5, 0.6194], ["In", "2n", 0.1908, 0.5, 0.1501]], "relaxed_in": "r²SCAN", "before_relaxation": {"source": "a guess, made by putting other elements into another crystal's structure, and relaxing or resizing it with learned potentials", "space_group": "P2/m", "cell": {"a": 7.874, "b": 4.679, "c": 11.244, "beta": 90.66}, "sites": [["Ag", "1a", 0, 0, 0], ["Ag", "1c", 0, 0, 0.5], ["Ag", "1e", 0.5, 0.5, 0], ["Ag", "2m", 0.0269, 0, 0.7554], ["Ag", "2m", 0.3379, 0, 0.6118], ["Ag", "2n", 0.1595, 0.5, 0.8869], ["Ag", "2n", 0.4779, 0.5, 0.7471], ["In", "1h", 0.5, 0.5, 0.5], ["In", "2m", 0.3051, 0, 0.3348], ["In", "2m", 0.3664, 0, 0.8896], ["In", "2n", 0.1171, 0.5, 0.6184], ["In", "2n", 0.192, 0.5, 0.149]]}}, "notes_on_the_results": {"notes": ["The AgIn₂ in the mixture lies 19 meV per atom below a measured form, which is in space group I4/mcm (COD 1509415).", "Another structure of this formula, one built by analogy with a form of Cu₁₁In₉, in space group C2/m, lies 1 meV per atom above the crystal, which counts as a tie, and has nearly the same volume.", "The relaxed crystal is itself among the listed phases, one built by analogy with a form of Cu₁₁In₉.", "No lower state came from starting with parallel spins."]}, "run_times": {"relaxation_and_ground_state": ["The learned potential PET-MAD, first guess at the structure, which DFT may not use (20 atoms): 11 s on 4 vCPUs (AMD EPYC).", "r²SCAN single point (20 atoms, 24 k-points, spin-polarised): 50 s on 4 vCPUs (Intel Xeon).", "r²SCAN single point, 4 runs (20 atoms): from 13 s (96 k-points, spin-polarised, light settings) to 32 s (240 k-points) on 16 vCPUs, summing to 82 s.", "r²SCAN relaxation, 2 runs (20 atoms): 33 s (96 k-points, 5 steps) and 58 s (240 k-points, 4 steps) on 16 vCPUs (Intel Xeon).", "r²SCAN single point with band energies (20 atoms, 120 k-points, bands at 179 k-points): 58 s on 16 vCPUs (Intel Xeon).", "Together these used 66 vCPU-minutes."]}}